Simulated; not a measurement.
{"title": "GeH₄(g) → GeH₃* + H*, at neighbouring atoms of two dimers in one row (bare Si and bare Si) on Si(001)-2×1", "sort": "dissociative adsorption", "process": "epitaxy on Si from the vapour, or its doping, pretreatment or contamination", "equation": "GeH₄(g) → GeH₃* + H*", "surface": "Si(001)-2×1: rows of dimers, eight to a cell. It is clean. The site is neighbouring atoms of two dimers in one row (Si and Si), which are bare. In the equation, * marks a group on the surface.", "molecules": ["germane"], "series": [{"series": "dissociative adsorption, as the reaction changes (crystal: Si; face: (001)-2×1; cover of the other sites: none; at neighbouring atoms of two dimers in one row (bare Si and bare Si))", "what_changes": "the reaction", "here": "GeH₄(g) → GeH₃* + H*"}, {"series": "dissociative adsorption, as the site changes (reaction: GeH₄(g) → GeH₃* + H*; crystal: Si; face: (001)-2×1; cover of the other sites: none)", "what_changes": "the site", "here": "at neighbouring atoms of two dimers in one row (bare Si and bare Si)"}, {"series": "dissociative adsorption, as the crystal changes (reaction: GeH₄(g) → GeH₃* + H*; face: (001)-2×1; cover of the other sites: none; site: neighbouring atoms of two dimers in one row)", "what_changes": "the crystal", "here": "Si, at neighbouring atoms of two dimers in one row (bare Si and bare Si)"}, {"series": "dissociative adsorption, as the cover of the other sites changes (reaction: GeH₄(g) → GeH₃* + H*; crystal: Si; face: (001)-2×1; at neighbouring atoms of two dimers in one row (bare Si and bare Si))", "what_changes": "the cover of the other sites", "here": "none"}, {"series": "dissociative adsorption, as the site's atoms change (reaction: GeH₄(g) → GeH₃* + H*; crystal: Si; face: (001)-2×1; cover of the other sites: none; site: neighbouring atoms of two dimers in one row)", "what_changes": "the site's atoms", "here": "at neighbouring atoms of two dimers in one row (bare Si and bare Si)"}], "method": {"slab": "The slab has 7 atomic layers, and was built at the bulk's r²SCAN+rVV10 lattice constants. Its lowest two layers are held, as is the underside's ending of H. The top's reconstruction and cover were chosen, and weren't tested against others. For this record DFT relaxed all but the 64 held atoms of the slab's 144 (Si₁₁₂H₃₂), in a periodic cell of 15.37 by 15.37 Å at 90° (2.36 nm²) that is 25 Å high.", "dft": "Plane-wave PAW DFT in our DFT code, with a cutoff of 510 eV (around which the plane waves fade out), the single k-point (0.25, 0.25), Gaussian smearing of 0.02 eV and a dipole correction. Each gas is one molecule in a box, at the same cutoff. Structures were converged on r²SCAN+rVV10's own forces, to 0.03 eV/Å unless a doubt says otherwise, by our optimiser, in which a learned potential only chooses the next point. Each energy is then a single point with a search for lower electronic states, magnetic ones included. The values in HSE06-D3(BJ), rev-vdW-DF2 and RPBE are such single points on r²SCAN+rVV10's structures, and not those methods' own minima or saddles. RPBE has no dispersion term, so can put a state that dispersion binds, as it does a large adsorbed molecule, far too high.", "search": "Paths were searched with the potential PET-MAD (PET-MAD-S 1.6, learned from r²SCAN without spin), with D3(BJ) added. From 2 choices of reacting atoms it relaxed 102 poses with the bonds half made, tried to climb from 11 of them to saddles, and drove the bonds from 10 other starts, and found 5 paths, repeats included. 2 of the lowest paths were then tried in DFT. The record gives one that runs downhill from the gas if there is one, and otherwise the lowest, preferring those without side reactions. Each saddle has a negative curvature in DFT, and was followed down on both sides. A lower path, or another reaction altogether, may exist. Any barrier between the gas and the path's start wasn't searched for in DFT.", "zero_point_terms": "They are harmonic, from the vibrations of 12 atoms at and around the reacting bonds, with all the others held. Each is for r²SCAN+rVV10's own states, and needn't suit a method whose value is between others.", "warnings": "The optimiser's points go through the program's interface for dynamics, which can warn of a trajectory's energy whenever the search jumps to an unrelated structure. A real change of electronic state at a given structure shows against its single point, and is then listed as a doubt."}, "known_errors": ["This sort of step missed our check against measurements. Against 3 measured activation energies of hydrides' and HCl's sticking on Si(001) and Ge(001), with zero-point terms added and the lowest of our mechanisms for each, r²SCAN+rVV10 was off by 0.33 eV on average (98% of their mean size), and too low in each. On the same structures the error was 0.26 eV (77%) in HSE06-D3(BJ), 0.21 eV (62%) in rev-vdW-DF2, 0.19 eV (57%) in RPBE. An apparent activation energy of sticking is only a rough measure of the saddle's energy from the gas.", "In 94 random steps of this kind, a second search with two to four times the tries found a path more than 0.1 eV lower, or one with no barrier, in 6, where barriers averaged 1.0 eV. Six slower ones hadn't ended, and neither search can find a mechanism that wasn't among its routes.", "On our structures, mostly of non-metals, VASP's single points repeated 133 of r²SCAN+rVV10's barriers to 0.008 eV on average (1% of their mean size), and 159 reaction energies to 0.012 eV (1%). A finer k-mesh moved such values by under 0.01 eV on average (under 1%), and by 0.17 eV at most.", "Energies are electronic ones, extrapolated to no smearing, with no zero-point, thermal or entropy terms and no spin–orbit coupling. They hold for this slab and coverage, and the slab's size wasn't varied for this case."], "doubts": ["Some of these results are doubtful; see the notes after them."], "reacting_bonds": {"site_and_mechanism": "GeH₃ goes to a surface Si atom and H to the other", "bonds_to_form": ["Ge145–Si15", "H146–Si11"], "bonds_to_break": ["Ge145–H146"]}, "outcome": "One saddle was found on the path.", "values": [{"quantity": "barrier", "definition": "The energy of the saddle less that of the path's start.", "eV": {"r²SCAN+rVV10": 0.33, "HSE06-D3(BJ)": 0.39, "rev-vdW-DF2": 0.31, "RPBE": 0.4}, "agreement": "The slab's 3 methods with dispersion span 0.08 eV, or 24% of r²SCAN+rVV10's value.", "zero_point_term_to_add_eV": {"r²SCAN+rVV10": -0.11}}, {"quantity": "saddle's energy from the gas", "definition": "The energy of the saddle less that of the reactants apart. It's negative where the saddle lies below the gas's level.", "eV": {"r²SCAN+rVV10": -0.12, "HSE06-D3(BJ)": -0.14, "rev-vdW-DF2": -0.09, "RPBE": 0.36}, "agreement": "The slab's 3 methods with dispersion agree on the sign, and span 0.05 eV, or 42% of r²SCAN+rVV10's value. RPBE, without dispersion, has the opposite sign to r²SCAN+rVV10.", "zero_point_term_to_add_eV": {"r²SCAN+rVV10": -0.08}}, {"quantity": "reverse barrier, with further reactions", "definition": "The energy of the saddle less that of the path's end. It isn't that of the equation as written, since other bonds have changed too (in the path's end, Si15–H147 and Si16–Ge145 formed, and Ge145–H147 parted).", "eV": {"r²SCAN+rVV10": 1.71, "HSE06-D3(BJ)": 1.71, "rev-vdW-DF2": 1.53, "RPBE": 1.49}, "agreement": "The slab's 3 methods with dispersion span 0.18 eV, or 11% of r²SCAN+rVV10's value.", "zero_point_term_to_add_eV": {"r²SCAN+rVV10": -0.11}}, {"quantity": "adsorption energy", "definition": "The energy of the path's start less that of the reactants apart. It's negative where the gas binds, before it reacts. Only places near the reacting sites were searched.", "eV": {"r²SCAN+rVV10": -0.45, "HSE06-D3(BJ)": -0.54, "rev-vdW-DF2": -0.4, "RPBE": -0.04}, "agreement": "The slab's 3 methods with dispersion agree on the sign, and span 0.14 eV, or 31% of r²SCAN+rVV10's value. RPBE, without dispersion, has the same sign as r²SCAN+rVV10.", "zero_point_term_to_add_eV": {"r²SCAN+rVV10": 0.03}}, {"quantity": "reaction energy, with further reactions", "definition": "The energy of the path's end less that of the reactants apart. It's negative where the step releases energy. The product is the minimum in which this path ends, and may not be the lowest. It isn't that of the equation as written, since other bonds have changed too (in the path's end, Si15–H147 and Si16–Ge145 formed, and Ge145–H147 parted).", "eV": {"r²SCAN+rVV10": -1.84, "HSE06-D3(BJ)": -1.85, "rev-vdW-DF2": -1.62, "RPBE": -1.13}, "agreement": "The slab's 3 methods with dispersion agree on the sign, and span 0.23 eV, or 12% of r²SCAN+rVV10's value. RPBE, without dispersion, has the same sign as r²SCAN+rVV10.", "zero_point_term_to_add_eV": {"r²SCAN+rVV10": 0.03}}, {"quantity": "reaction energy to the lowest product found", "definition": "The same equation's energy, to the lowest product of a separate search over sites and conformers, which a learned potential proposed and DFT relaxed. No path to that product was calculated. This case's series take this value. Its route or site, before it relaxed: GeH₃ goes to a surface Si atom and H to the other. In it Si11 is bonded to Si27, Si23, Ge145 and Si12; Si15 is bonded to H146, Si31, Si27 and Si16; Ge145 is bonded to H147, H148, H149 and Si11; H146 is bonded to Si15. It has unpaired, opposed spins, unlike the path's end.", "eV": {"r²SCAN+rVV10": -2.28, "HSE06-D3(BJ)": -2.29, "rev-vdW-DF2": -1.86, "RPBE": -1.48}, "agreement": "The slab's 3 methods with dispersion agree on the sign, and span 0.43 eV, or 19% of r²SCAN+rVV10's value. RPBE, without dispersion, has the same sign as r²SCAN+rVV10."}], "rate_constants": {"about": "log₁₀ of rates in s⁻¹ over one saddle at one site, by harmonic transition-state theory. Each takes its method's energies, and r²SCAN+rVV10's quantum vibrations of the atoms that the zero-point terms cover, with those under 50 cm⁻¹ raised to that. The spread is that of the methods with dispersion. It isn't the whole error, since tunnelling, other paths, anharmonic motion and the other atoms' entropy are left out. None is given where a barrier is too low for the theory, or from a molecule that the method binds by under 3kT. They haven't been checked against measurements, and aren't rates of growth or etching.", "tables": [{"of": "From the gas over the saddle. It's for a free site and an ideal gas at 1 Torr, and holds while adsorbed molecules mostly desorb again. None is given where they would mostly fill the site.", "rates": [{"celsius": 400, "log10_per_second": {"r²SCAN+rVV10": 3.9, "HSE06-D3(BJ)": 4.0, "rev-vdW-DF2": 3.6, "RPBE": 0.2}, "spread_in_decades": 0.4}, {"celsius": 600, "log10_per_second": {"r²SCAN+rVV10": 3.7, "HSE06-D3(BJ)": 3.8, "rev-vdW-DF2": 3.5, "RPBE": 0.9}, "spread_in_decades": 0.3}, {"celsius": 800, "log10_per_second": {"r²SCAN+rVV10": 3.6, "HSE06-D3(BJ)": 3.7, "rev-vdW-DF2": 3.5, "RPBE": 1.4}, "spread_in_decades": 0.2}, {"celsius": 1000, "log10_per_second": {"r²SCAN+rVV10": 3.6, "HSE06-D3(BJ)": 3.7, "rev-vdW-DF2": 3.5, "RPBE": 1.7}, "spread_in_decades": 0.2}]}, {"of": "From the path's start over the saddle. The molecule can desorb instead, so this doesn't rank gases by how readily they react.", "rates": [{"celsius": 400, "log10_per_second": {"r²SCAN+rVV10": 10.4, "HSE06-D3(BJ)": 9.9, "rev-vdW-DF2": 10.5, "RPBE": null}, "spread_in_decades": 0.6}, {"celsius": 600, "log10_per_second": {"r²SCAN+rVV10": 10.8, "HSE06-D3(BJ)": 10.4, "rev-vdW-DF2": 10.9, "RPBE": null}, "spread_in_decades": 0.5}, {"celsius": 800, "log10_per_second": {"r²SCAN+rVV10": 11.1, "HSE06-D3(BJ)": 10.8, "rev-vdW-DF2": 11.1, "RPBE": null}, "spread_in_decades": 0.3}, {"celsius": 1000, "log10_per_second": {"r²SCAN+rVV10": 11.3, "HSE06-D3(BJ)": 11.0, "rev-vdW-DF2": 11.3, "RPBE": null}, "spread_in_decades": 0.3}]}]}, "notes": ["HSE06-D3(BJ)'s values are less sure, since the program warned of the surface before the step, the path's start, the saddle and the path's end (dispersion reference change)."], "states": {"about": "All of these are r²SCAN+rVV10's, unless a key names another method. An atom's number is its place in the cell, and a bonded neighbour is any atom within about 1.3 times the sum of the covalent radii, which at a saddle can be a mere contact. Energies count from the surface before the step, with any arriving gas far away. An imaginary wavenumber is from DFT's curvature along a direction that the optimiser's model gave, so its size is a lower limit. Stiff vibrations are the harmonic ones above 1300 cm⁻¹, of the atoms around the reacting bonds alone. Bader's charges are left out where their basins were doubtful, and on a slab with covalent bonds between like atoms, where their signs can mislead. Löwdin's are on another scale, and are too positive by the electrons that their orbitals miss, as their mean shows. A slab's gap and edges are those of the whole thin slab at its k-points, surface states and underside included, so they aren't the material's own. Those points omit Γ, so they can overstate even the slab's gap, and serve only to compare states. Where a molecule has no bound empty level, its LUMO is a state of its box. The dipole is the whole cell's, and is positive where its positive end is on top.", "in_order": [{"state": "the surface before the step", "is": "a minimum", "bonded_neighbours_Å": {"Si11": "Si12 2.34, Si23 2.39, Si27 2.39", "Si15": "Si27 2.33, Si31 2.33, Si16 2.34"}, "loewdin_charges_e": {"Si11": -0.12, "Si15": 0.24, "mean of all atoms": 0.04}, "gap_eV": {"r²SCAN+rVV10": 0.58, "HSE06-D3(BJ)": 0.96}, "band_edges_from_the_vacuum_eV": {"r²SCAN+rVV10": {"highest_filled": -5.34, "lowest_empty": -4.76}, "HSE06-D3(BJ)": {"highest_filled": -5.51, "lowest_empty": -4.55}}, "dipole_e_Å": -0.33}, {"state": "the arriving gas", "is": "a molecule of GeH₄", "lengths_Å": {"Ge145–H146": 1.52}, "stiff_vibrations_per_cm": [2165, 2175, 2176, 2176], "bonded_neighbours_Å": {"Ge145": "H146 1.52, H149 1.52, H148 1.52, H147 1.52", "H146": "Ge145 1.52"}, "loewdin_charges_e": {"Ge145": 0.39, "H146": -0.04, "mean of all atoms": 0.04}, "homo_lumo_gap_eV": {"r²SCAN+rVV10": 8.5, "HSE06-D3(BJ)": 8.66}}, {"state": "the path's start", "is": "a minimum", "energy_eV": -0.45, "lengths_Å": {"Ge145–Si15": 3.14, "H146–Si11": 3.72, "Ge145–H146": 1.51}, "stiff_vibrations_per_cm": [1753, 2161, 2207, 2223], "bonded_neighbours_Å": {"Si11": "Si12 2.34, Si27 2.38, Si23 2.38", "Si15": "H147 1.78, Si27 2.35, Si31 2.35, Si16 2.40", "Ge145": "H149 1.51, H146 1.51, H148 1.52, H147 1.61", "H146": "Ge145 1.51"}, "loewdin_charges_e": {"Si11": -0.17, "Si15": 0.24, "Ge145": 0.52, "H146": -0.01, "mean of all atoms": 0.04}, "gap_eV": {"r²SCAN+rVV10": 0.62, "HSE06-D3(BJ)": 1.0}, "dipole_e_Å": 0.14, "other_bonds_since_the_reactants": "Si15–H147 formed"}, {"state": "the saddle", "is": "a saddle", "energy_eV": -0.12, "lengths_Å": {"Ge145–Si15": 2.61, "H146–Si11": 1.83, "Ge145–H146": 1.77}, "angles_deg": {"H146–Ge145–Si15": 91, "Ge145–H146–Si11": 149}, "imaginary_wavenumber_per_cm": 443, "stiff_vibrations_per_cm": [1390, 2060, 2099], "bonded_neighbours_Å": {"Si11": "H146 1.83, Si12 2.35, Si27 2.36, Si23 2.38", "Si15": "H147 1.66, Si27 2.39, Si31 2.39, Si16 2.43, Ge145 2.61", "Ge145": "H149 1.53, H148 1.54, H147 1.75, H146 1.77, Si15 2.61", "H146": "Ge145 1.77, Si11 1.83"}, "loewdin_charges_e": {"Si11": -0.07, "Si15": 0.17, "Ge145": 0.33, "H146": -0.01, "mean of all atoms": 0.04}, "gap_eV": {"r²SCAN+rVV10": 0.6, "HSE06-D3(BJ)": 0.97}, "dipole_e_Å": -0.08, "other_bonds_since_the_reactants": "Si15–H147 formed"}, {"state": "the path's end", "is": "a minimum", "energy_eV": -1.84, "lengths_Å": {"Ge145–Si15": 2.72, "H146–Si11": 1.5, "Ge145–H146": 4.43}, "stiff_vibrations_per_cm": [1614, 2108, 2139, 2143], "bonded_neighbours_Å": {"Si11": "H146 1.50, Si27 2.37, Si23 2.37, Si12 2.42", "Si15": "H147 1.61, Si27 2.34, Si31 2.35, Si16 2.41, Ge145 2.72", "Ge145": "H148 1.53, H149 1.53, H147 1.90, Si16 2.34, Si15 2.72", "H146": "Si11 1.50"}, "loewdin_charges_e": {"Si11": 0.16, "Si15": 0.2, "Ge145": 0.41, "H146": -0.06, "mean of all atoms": 0.04}, "gap_eV": {"r²SCAN+rVV10": 0.42, "HSE06-D3(BJ)": 0.76}, "dipole_e_Å": 0.07, "other_bonds_since_the_reactants": "Si15–H147 and Si16–Ge145 formed, and Ge145–H147 parted"}]}, "structures": {"about": "Positions in Å of the reacting groups and the atoms that hold them, with the vacuum along +z. The slab is periodic in its plane, so two bonded atoms may be printed a cell apart. The minima and saddles are r²SCAN+rVV10's.", "the path's start": "Si11 8.31 7.70 15.24; Si12 10.54 7.70 14.53; Si15 8.60 11.53 14.68; Si16 10.92 11.53 15.31; Si23 7.79 5.87 13.80; Si27 7.81 9.51 13.78; Si31 7.81 13.55 13.77; Ge145 8.02 11.50 17.76; H146 8.78 10.20 17.96; H147 7.67 11.56 16.19; H148 6.63 11.50 18.38; H149 8.82 12.75 18.04", "the saddle": "Si11 8.35 7.72 15.10; Si12 10.62 7.73 14.51; Si15 8.56 11.51 14.88; Si16 10.94 11.55 15.33; Si23 7.76 5.83 13.80; Si27 7.79 9.56 13.73; Si31 7.82 13.51 13.79; Ge145 7.80 10.46 17.14; H146 8.14 8.84 16.53; H147 7.81 11.99 16.27; H148 6.28 10.58 17.33; H149 8.51 11.10 18.34", "the path's end": "Si11 8.57 7.67 15.05; Si12 10.98 7.68 15.33; Si15 8.42 11.54 14.70; Si16 10.83 11.49 14.75; Si23 7.81 5.82 13.77; Si27 7.81 9.49 13.75; Si31 7.81 13.61 13.77; Ge145 9.97 11.52 16.93; H146 7.83 7.68 16.35; H147 8.19 11.54 16.29; H148 9.70 10.27 17.75; H149 9.73 12.80 17.73"}, "notes_on_the_results": {"doubts": ["At the path's end one of a fragment's own H atoms bridges to its site. The equation's product has no such bridge, and the way on to it wasn't calculated.", "The program warned of the lowest product in HSE06-D3(BJ) (dispersion reference change).", "By the path's end, Si15–H147 and Si16–Ge145 formed, and Ge145–H147 parted too. The equation doesn't show that, and the energies include it."]}, "run_times": ["relaxations with the learned potential PET-MAD and D3(BJ) (144 atoms): 34 s on 8 vCPUs (AMD EPYC).", "r²SCAN+rVV10 relaxation in our DFT code, with the learned potential PET-MAD choosing the steps, 10 runs (144 to 149 atoms): 44 to 716 s each on 16 vCPUs (AMD EPYC).", "r²SCAN+rVV10 single point in our DFT code, with a search for lower electronic states, 13 runs (144 to 149 atoms): 110 to 712 s each on 16 vCPUs (AMD EPYC, Intel Xeon).", "search for the step's paths with the learned potential PET-MAD and D3(BJ) (149 atoms): 2,337 s on 16 vCPUs (AMD EPYC).", "r²SCAN+rVV10 relaxation of a molecule in our DFT code, with the learned potential PET-MAD choosing the steps (5 atoms): 18 s on 8 vCPUs (AMD EPYC).", "r²SCAN+rVV10 single point of a molecule in our DFT code, with a search for lower electronic states (5 atoms): 19 s on 8 vCPUs (AMD EPYC).", "r²SCAN+rVV10 search for saddles and their ends in our DFT code, with the learned potential PET-MAD choosing the steps (149 atoms): 738 s on 16 vCPUs (AMD EPYC).", "rev-vdW-DF2 single point of a molecule in our DFT code, with a search for lower electronic states (5 atoms): 11 s on 8 vCPUs (AMD EPYC).", "RPBE single point of a molecule in our DFT code, with a search for lower electronic states (5 atoms): 6 s on 8 vCPUs (AMD EPYC).", "HSE06-D3(BJ) single point of a molecule in our DFT code, with a search for lower electronic states (5 atoms): 16 s on 8 vCPUs (AMD EPYC).", "rev-vdW-DF2 single point in our DFT code, with a search for lower electronic states, 2 runs (144 to 149 atoms): 54 to 151 s each on 16 vCPUs (AMD EPYC).", "RPBE single point in our DFT code, with a search for lower electronic states, 2 runs (144 to 149 atoms): 43 to 109 s each on 16 vCPUs (AMD EPYC).", "HSE06-D3(BJ) single point in our DFT code, with a search for lower electronic states, 2 runs (144 to 149 atoms): 22 to 23 s each on one H200.", "rev-vdW-DF2 single points on 3 structures in our DFT code, with a search for lower electronic states (149 atoms): 175 s on 16 vCPUs (AMD EPYC).", "RPBE single points on 3 structures in our DFT code, with a search for lower electronic states (149 atoms): 168 s on 16 vCPUs (AMD EPYC).", "HSE06-D3(BJ) single points on 3 structures in our DFT code, with a search for lower electronic states (149 atoms): 57 s on one H200.", "r²SCAN+rVV10 force constants by finite differences in our DFT code, 4 runs (144 to 149 atoms): 349 to 869 s each on 16 vCPUs (AMD EPYC).", "r²SCAN+rVV10 force constants by finite differences in our DFT code (5 atoms): 53 s on 8 vCPUs (AMD EPYC).", "search for the lowest product with the learned potential PET-MAD and D3(BJ) (149 atoms): 504 s on 16 vCPUs (AMD EPYC)."]}